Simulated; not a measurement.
{"formula": "Cd2SeS", "space_group": "I-42d", "property": "Seebeck coefficient against doping and temperature", "of": {"carriers": "holes"}, "method": {"name": "Boltzmann equation at a constant relaxation time, on HSE06's bands with spin–orbit coupling, as our own script fitted them to its levels and r²SCAN's", "program": "The DFT code and BoltzTraP2 26.3.1", "known_error": "In our only tests with gaps over 1 eV in r²SCAN, on three oxides and TiCoSb, whose gaps reach 2.2 eV, it fell short of all 14 measured coefficients, typically by a third."}, "notes": ["BoltzTraP2 interpolated the bands from 114 k-points that symmetry leaves distinct, and misses further points near the edges by about 1 meV.", "Each mass is that of one parabolic band with as many holes and the same conductivity or Seebeck coefficient.", "The values without an axis are for grains of all orientations side by side.", "While one sign of carrier conducts, the coefficient depends on how the relaxation time changes with energy, and not on its length. The second set of values has scattering in proportion to the density of states, which in doped crystals missed measurements by more, nearly always falling short, and sometimes had the wrong sign.", "Doping only moves the Fermi level in the static crystal's bands, which is crude at 10²¹ per cm³. Phonon drag and polarons are left out, and whether the crystal can be so doped or so heated isn't calculated.", "The remaining notes are on the crystal's structure and ground state.", "The gap in r²SCAN+rVV10 is typically 20 to 30% too narrow, by our tests."], "caution": "Some of these results are doubtful; see the notes after them.", "structure": {"cell": {"a": 5.976, "c": 11.94}, "sites": [["Cd", "8d", 0.2646, 0.25, 0.125], ["Se", "4a", 0, 0, 0], ["S", "4b", 0, 0, 0.5]], "relaxed_in": "r²SCAN+rVV10", "starting_structure": "a calculated one from the Alexandria database"}, "values": {"net_doping_per_cm3": [1e+18, 1e+19, 1e+20, 1e+21], "seebeck_coefficient_microvolt_per_K": {"300 K": [517, 323, 152, 58], "600 K": [634, 437, 249, 108], "900 K": [705, 507, 314, 148]}, "seebeck_coefficient_with_scattering_by_density_of_states_microvolt_per_K": {"300 K": [421, 234, 92, 27], "600 K": [546, 350, 170, 56], "900 K": [616, 418, 229, 84]}, "seebeck_coefficient_by_axis_microvolt_per_K": {"a": {"300 K": [521, 326, 151, 59], "600 K": [634, 437, 249, 108], "900 K": [704, 506, 313, 147]}, "c": {"300 K": [510, 318, 153, 56], "600 K": [634, 437, 250, 108], "900 K": [705, 508, 314, 150]}}, "conductivity_over_relaxation_time_1e18_per_ohm_m_s": {"300 K": [0.034, 0.33, 3.2, 28], "600 K": [0.03, 0.3, 3.0, 28], "900 K": [0.029, 0.29, 2.8, 27]}, "conductivity_over_relaxation_time_by_axis_1e18_per_ohm_m_s": {"a": {"300 K": [0.033, 0.33, 3.1, 27], "600 K": [0.03, 0.3, 2.9, 27], "900 K": [0.028, 0.28, 2.8, 26]}, "c": {"300 K": [0.035, 0.35, 3.2, 29], "600 K": [0.031, 0.31, 3.1, 28], "900 K": [0.03, 0.3, 2.9, 28]}}, "undoped_seebeck_coefficient_microvolt_per_K": {"900 K": -697}, "undoped_seebeck_coefficient_with_scattering_by_density_of_states_microvolt_per_K": {"900 K": -962}, "undoped_seebeck_coefficient_by_axis_microvolt_per_K": {"a": {"900 K": -701}, "c": {"900 K": -690}}, "undoped_conductivity_over_relaxation_time_1e18_per_ohm_m_s": {"900 K": 0.00011}, "undoped_conductivity_over_relaxation_time_by_axis_1e18_per_ohm_m_s": {"a": {"900 K": 0.00011}, "c": {"900 K": 0.00011}}, "undoped_carriers_of_each_sign_per_cm3": {"900 K": 560000000000000.0}, "fermi_level_below_the_valence_band_top_eV": {"300 K": [-0.08, -0.02, 0.06, 0.24], "600 K": [-0.23, -0.11, 0.02, 0.23], "900 K": [-0.41, -0.23, -0.05, 0.2]}, "conductivity_mass_in_electron_masses": {"300 K": [0.84, 0.85, 0.89, 1.0], "600 K": [0.92, 0.93, 0.95, 1.0], "900 K": [0.98, 0.98, 0.99, 1.0]}, "seebeck_mass_in_electron_masses": {"300 K": [1.2, 1.2, 1.3, 2.0], "600 K": [1.5, 1.5, 1.6, 2.0], "900 K": [1.7, 1.7, 1.8, 2.0]}, "highest_power_factor_over_relaxation_time_1e10_W_per_m_K2_s": {"300 K": 9.3, "600 K": 32, "900 K": 59}, "doping_at_that_power_factor_per_cm3": {"300 K": 1e+21, "600 K": 1e+21, "900 K": 1e+21}, "seebeck_coefficient_at_that_power_factor_microvolt_per_K": {"300 K": 58, "600 K": 108, "900 K": 148}, "with_a_coefficient_of_at_least_100_microvolt_per_K": {"highest_power_factor_over_relaxation_time_1e10_W_per_m_K2_s": {"300 K": 7.9}, "doping_at_that_power_factor_per_cm3": {"300 K": 3e+20}, "seebeck_coefficient_at_that_power_factor_microvolt_per_K": {"300 K": 101}}, "gap_of_these_bands_eV": 1.73}, "ground_state": {"method": "r²SCAN+rVV10", "program": "dft", "energy_above_hull_meV_per_atom": 4, "magnetic_order": "none"}, "notes_on_the_results": {"notes": ["The bands are r²SCAN's, corrected by a fit to HSE06's own levels at 36 k-points. Near the edges the fit misses a point that is left out of it by about 2 meV, on average.", "The bands have a gap of 1.73 eV, against a gap of 1.23 eV in r²SCAN with spin–orbit coupling.", "Within 0.3 eV of their top, the valence bands have maxima at Γ (one valley), at Γ (one valley, 0.03 eV lower) and at Γ (one valley, 0.26 eV lower).", "The undoped values hang on the gap, and the coefficient above all on the assumption that electrons and holes have the same relaxation time. At 900 K they hold only for a perfect crystal, since a real one's defects can outnumber so few carriers. At 900 K the coefficient can be tens of μV/K off, since the sums count no state over 18 kT from the Fermi level. At 300 and 600 K the gap is too wide for the sums to give them.", "The highest power factor is sought among the dopings of 10¹⁷ to 10²¹ per cm³ that give the coefficient the carriers' own sign, and leave the Fermi level within 0.5 eV of the gap. At 300, 600 and 900 K it is still rising at one of those limits. At 300 K its coefficient is under 100 μV/K in size, so the carriers' own conduction of heat would leave a poor thermoelectric."]}, "run_times": {"this_property": ["r²SCAN single point, 2 runs (8 atoms): 10 s (75 k-points) and 15 s (200 k-points) on 4 vCPUs (AMD EPYC).", "r²SCAN single point with band energies, 2 runs (8 atoms, 75 k-points): 8 s (bands at 3 k-points) and 16 s (bands at 49 k-points) on 4 vCPUs (AMD EPYC).", "r²SCAN+SOC single point with band energies, 4 runs (8 atoms, 75 k-points): from 11 s (bands at 12 k-points) to 25 s (bands at 78 k-points) on 16 vCPUs (AMD EPYC), summing to 67 s.", "r²SCAN+SOC single point with band energies (8 atoms, 75 k-points, bands at 5 k-points): 23 s on 4 vCPUs (AMD EPYC).", "Gaussian-process model of a hybrid's correction to the bands, 3 runs: 1 s each on 4 vCPUs (AMD EPYC), summing to 3 s.", "HSE06+SOC single point with band energies, 2 runs (8 atoms, 16 k-points, light settings): 1.9 min (bands at 13 k-points) and 2.7 min (bands at 18 k-points) on 16 vCPUs (AMD EPYC).", "BoltzTraP2, band interpolation and Boltzmann transport (8 atoms, 14 bands, 114 irreducible k-points): 8 s on 4 vCPUs (AMD EPYC).", "BoltzTraP2, band interpolation and search for valleys (8 atoms, 14 bands, 114 irreducible k-points): 7 s on 4 vCPUs (AMD EPYC).", "Together these used 97 vCPU-minutes."]}}